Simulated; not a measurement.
{"formula": "CaAgF4", "space_group": "I4/mcm", "property": "electronic permittivity and Born charges", "method": {"name": "HSE06 perturbation theory, with the ions held, on the structure from r²SCAN, in its magnetic order", "program": "dft", "known_error": "In our tests of HSE06 on 15 magnetic insulators, beside four in which it gave no value or didn't finish, the electronic permittivity was typically 6% from the measured one, and no crystal's mean error was much over 10%, except in two compounds of Eu, whose values were 20 and 51% too high, but no tested crystal had a moment on a 4d or 5d metal."}, "notes": ["The indices and the reflectance, at normal incidence, hold well below the gap and above the vibrations, and the polarisability is by Clausius and Mossotti's relation. A single permittivity is a mean over directions, and the single index and the reflectance follow from the mean electronic permittivity. The principal indices are listed lowest first, and the birefringence is their spread.", "Tensors have x along a and y in the plane of a and b, and a Born tensor is that of the atom at its site's listed position, with a row for each direction of the field.", "The structure's stability wasn't tested in HSE06.", "The remaining notes are on the crystal's structure and ground state.", "r²SCAN can choose the wrong magnetic order, or give one to a crystal that really has none."], "caution": "Some of these results are doubtful; see the notes after them.", "values": {"electronic_permittivity": 2.61, "refractive_index": 1.62, "principal_refractive_indices": [1.59, 1.59, 1.669], "birefringence": 0.078, "reflectance_below_the_gap": 0.056, "electronic_polarisability_Å3_per_formula_unit": 6.85, "electronic_permittivity_tensor": [[2.53, 0, 0], [0, 2.53, 0], [0, 0, 2.78]], "born_charges_e": [{"site": "Ag", "mean": 2.17, "tensor": [[2.09, 0.46, 0], [0.46, 2.09, 0], [0, 0, 2.34]]}, {"site": "Ca", "mean": 2.54, "tensor": [[2.46, 0, 0], [0, 2.46, 0], [0, 0, 2.72]]}, {"site": "F", "mean": -1.18, "tensor": [[-1.14, -0.09, -0.32], [-0.09, -1.14, -0.32], [-0.29, -0.29, -1.26]]}]}, "structure": {"cell": {"a": 5.49, "c": 10.884}, "sites": [["Ag", "4d", 0, 0.5, 0], ["Ca", "4a", 0, 0, 0.25], ["F", "16l", 0.1954, 0.6954, 0.1334]], "relaxed_in": "r²SCAN", "starting_structure": "a calculated one, made by putting other elements into a structure from the Materials Project or the Crystallography Open Database and relaxing it with the learned potential PET-OMat"}, "ground_state": {"method": "r²SCAN", "program": "dft", "energy_above_hull_meV_per_atom": 0, "magnetic_order": "antiferromagnetic"}, "notes_on_the_results": {"notes": ["Where the gap without exact exchange is narrow or closed, as it is here, HSE06's electronic permittivity can be far off.", "The remaining notes are on the crystal's structure and ground state.", "Without a U, the gap in r²SCAN of a compound with moments on an open d shell can be several times too narrow."]}, "run_times": {"this_property": ["HSE06 single point (24 atoms, 32 k-points, spin-polarised): 49 s on 16 vCPUs (Intel Xeon).", "HSE06 DFPT permittivity and Born charges with their ground state (24 atoms, 32 k-points, further k-points of its own for the field's response, spin-polarised): 5.4 min on 32 vCPUs (Intel Xeon).", "Together these used 3.1 vCPU-hours."]}}